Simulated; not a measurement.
{"formula": "La3CoNi", "space_group": "C2/m", "property": "Bader charges", "method": {"name": "r²SCAN, with Bader's analysis of the density", "program": "our DFT code", "known_error": "In our tests on over 100 crystals, our DFT code's and VASP's mean charges of an element differed by 0.01 e in the median, and by about 0.3 e at most, in perchlorates, where our DFT code's match a calculation with all the electrons."}, "notes": ["Sites are numbered by element in the order of the structure's list, and are given only where an element's atoms differ by 0.05 e or more.", "A Bader charge is not an oxidation state: in a salt it's usually smaller, and in an alloy it also counts how the atoms share the space.", "Our own script averages the atoms' charges, and gives any maximum of the density on a bond between two like atoms of a non-metal or metalloid to those atoms.", "Electrons between the atoms, as in an electride, count as an atom's unless the density has a maximum there.", "The remaining notes are on the crystal's structure and ground state.", "r²SCAN puts the magnetic metals Cr, Fe and Co too low in energy beside many of their compounds, so one that has been made can seem unstable, most of all where that element is among its competing phases."], "caution": "The crystal's structure or ground state is in some doubt; see the notes after the results.", "values": {"mean_charges_e": {"La": 0.83, "Co": -1.35, "Ni": -1.14}, "charges_of_unlike_sites_e": {"La1": 0.57, "La2": 0.83, "La3": 1.09}, "mean_basin_volumes_Å3": {"La": 28.1, "Co": 22.7, "Ni": 21.1}}, "structure": {"cell": {"a": 14.025, "b": 3.802, "c": 10.411, "beta": 112.7}, "sites": [["La", "4i", 0.1172, 0, 0.1811], ["La", "4i", 0.3608, 0, 0.1438], ["La", "4i", 0.3697, 0, 0.4967], ["Co", "4i", 0.2464, 0, 0.7169], ["Ni", "4i", 0.0349, 0, 0.6454]], "relaxed_in": "r²SCAN", "starting_structure": "a guess, made by putting other elements into another crystal's structure, and relaxing or resizing it with learned potentials"}, "ground_state": {"method": "r²SCAN", "program": "our DFT code", "energy_above_hull_meV_per_atom": 71, "magnetic_order": "ferromagnetic", "kind_of_order_is_decided_in_this_method": false}, "notes_on_the_results": {"notes": ["The remaining notes are on the crystal's structure and ground state.", "The magnetic order is undecided, since the lowest states are too close to rank with confidence. DFT often gives a metal weak moments that the real one lacks, so this one's may not be real."]}, "run_times": {"this_property": ["Our DFT code, r²SCAN single point with Bader charges (10 atoms, 432 k-points, spin-polarised): 2.3 min on 16 vCPUs (AMD EPYC)."]}}